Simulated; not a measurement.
{"material": "amorphous Si₃N₄", "defect": "P in place of Si", "method": "These results are calculated by density functional theory, in the hybrid HSE06 unless a key names another functional. The film is modelled by 6 periodic cells, with no surface, which were chosen from 32 for a low energy, a wide gap and few dangling bonds. First learned NEP potentials quenched them from the melt at about 20 K/ps and a chosen density, with springs against gas molecules, and the learned PET-MAD-S 1.6 annealed those. r²SCAN then aged each by keeping whichever of over 100 local disturbances lowered it, and r²SCAN+rVV10 relaxed it to zero stress. Plain r²SCAN then relaxed its atoms once more. Each site is a random Si atom of a cell. The film only relaxes about the defect, and isn't melted or annealed with it, so an impurity that was there during growth may be bonded otherwise. Our plane-wave PAW DFT code relaxed each charge at fixed volume and spin, first in r²SCAN (500 eV) from distorted starts and from the neighbouring charges' structures, and then in HSE06 (450 eV) from the best of those, at Γ. Spin–orbit coupling and zero-point motion are left out. Charged cells have Kumagai and Oba's correction, and vertical levels that of Gake et al., both in our own code, with the film's dielectric constants from perturbation theory in r²SCAN, at Γ in one to three of its cells.", "known_error": "In our tests, mostly on vacancies, H and main-group guests in oxides and nitrides, a site's thermodynamic level in HSE06 moved by 0.05 eV in VASP at the same structures (root mean square), by 0.2 in a cell four times as large, and by 0.2 with 60% more starts, which moved a mean of six sites by 0.1. Most hardly moved, and a few by 1 eV or more. Those starts moved HSE06's vertical levels by 0.4 eV, and formation energies in both HSE06 and r²SCAN by 0.2, apart from two sites in Si₃N₄. Where we compared them, HSE06's gaps of such cells lay from about 1.5 eV under measured ones (SiO₂ and AlN) to about 1 over (Nb₂O₅), so whether a level near an edge is in a real film's gap isn't settled.", "check_against_measurements": "We found no measured level of an identified defect in an amorphous nitride. In HSE06, eleven vertical levels in amorphous oxides were 0.9 eV from measured absorption, photoemission and detrapping energies (root mean square), which misses our bar of 0.6, though an absorption also has the attraction that these leave out. The error in a change was 1.2 eV, against 2.1 for predicting none. HSE06's thermodynamic levels in two silicate glasses failed against redox potentials in melts: under 80% of pairs were in order, and changes were worse than predicting none. A melt compensates each charge and these cells don't, and the errors follow the defect's charge, by about 1 eV for each unit.", "definitions": "A level is the Fermi level at which two relaxed charges are equal in energy, whatever barrier lies between them. A vertical level keeps the atoms of its first charge, and has no attraction between electron and hole. Each method's edges are its own highest filled and lowest empty levels of the same cell with nothing added. They can be tail states, and they and the film's own traps can lie on the miscoordinated atoms that a fast quench leaves. U is the level at which a charge gains an electron less that at which it loses one. It is given only at sites where every carrier is on or beside the defect, and the spin on the P changes in both steps with no bond between anions made or broken, so its mean needn't be the difference of the mean levels. A carrier counts as spread if under about half of it lies in a sphere of 15 atoms' volume. So small a cell can't hold a shallow, hydrogen-like state. A state with no unpaired electron is spin-restricted. Each method has its own state of each charge, which is the lowest that it found, except that one with a spread carrier has to be 0.7 eV lower to count, and one with a carrier trapped elsewhere 0.5 eV. Charges that weren't tried can be lower, as the film itself can trap further carriers. A bond is any contact within 0.45 Å of the covalent radii's sum that no third atom bridges at over 80°. Formation energies have the Fermi level at the method's own valence edge, and exchange atoms with black P and Si. They leave out what the glass itself gained, where undoing the defect shows a gain. If the P held all the change, its formal valence would be the charge plus 4. An atom's spin or share is that in its Voronoi cell.", "charges_tried": ["+1", "0", "−1"], "site": "2 of 6", "place_angstrom": [5.6, 5.83, 3.87], "bonds_of_the_Si_that_was_there_in_r2scan": "N at 1.71, N at 1.71, N at 1.72, N at 1.90 Å", "the_host_cells_atoms_by_number_of_bonds_in_r2scan": {"N": {"2": 1, "3": 60, "4": 3}, "Si": {"4": 46, "5": 2}}, "structure_before_relaxing_made_from_the_r2scan_host": {"lattice_angstrom": [[10.619, -0.158, -0.106], [-0.158, 10.69, -0.141], [-0.106, -0.141, 10.479]], "positions_angstrom": {"N1": [0.55, 4.46, 7.62], "N2": [4.6, 6.64, 1.6], "N3": [0.06, 0.04, 9.48], "N4": [8.17, 7.61, 5.54], "N5": [5.01, 1.41, 7.91], "N6": [9.99, 6.92, 7.73], "N7": [3.79, 0.19, 2.84], "N8": [1.54, 6.43, 2.78], "N9": [5.34, 2.45, 2.53], "N10": [9.63, 4.79, 9.61], "N11": [8.57, 9.39, 0.23], "N12": [2.85, 2.61, 3.83], "N13": [8.96, 4.4, 1.33], "N14": [6.06, 8.9, 1.23], "N15": [9.39, 5.34, 3.94], "N16": [0.97, 1.73, 7.36], "N17": [8.9, 1.53, 7.37], "N18": [7.3, 2.91, 9.3], "N19": [1.65, 4.62, 5.12], "N20": [2.07, 8.1, 8.61], "N21": [0.48, 9.07, 1.73], "N22": [0.34, 3.34, 2.8], "N23": [2.88, 5.61, 7.9], "N24": [4.03, 3.67, 6.18], "N25": [1.42, 6.94, 6.08], "N26": [4.28, 9.87, 5.14], "N27": [3.47, 9.45, 0.34], "N28": [5.15, 1.53, 4.97], "N29": [1.36, 10.52, 4.1], "N30": [-0.05, 8.21, 4.43], "N31": [8.09, 2.64, 3.16], "N32": [10.11, 2.69, 4.92], "N33": [9.4, 1.93, 0.3], "N34": [3.03, 3.09, 8.62], "N35": [6.72, 2.96, 6.47], "N36": [8.3, 8.12, 2.8], "N37": [1.63, 1.11, 1.49], "N38": [6.93, 7.29, 7.66], "N39": [3.98, 5.3, 3.74], "N40": [2.85, 8.22, 4.15], "N41": [4.43, 7.19, 9.51], "N42": [4.89, 9.41, 8.45], "N43": [5.58, 4.73, 8.1], "N44": [5.77, 7.71, 4.06], "N45": [2.2, 6.57, 0.4], "N46": [4.1, 1.62, 0.25], "N47": [9.72, 0.06, 5.54], "N48": [6.36, 5.55, 5.37], "N49": [7.35, 0.08, 9.34], "N50": [6.81, -0.2, 6.52], "N51": [6.74, 5.3, 2.7], "N52": [0.83, 9.57, 6.78], "N53": [9.88, 0.44, 2.74], "N54": [7.0, 0.95, 1.13], "N55": [2.98, 3.95, 1.55], "N56": [4.83, 7.48, 6.45], "N57": [7.17, 5.92, -0.07], "N58": [9.87, 6.99, 0.83], "N59": [8.34, 4.55, 7.32], "N60": [5.41, 4.22, 0.36], "N61": [8.78, 9.35, 7.65], "N62": [2.68, 0.18, 8.81], "N63": [6.59, 10.54, 3.47], "N64": [0.72, 2.88, 10.04], "Si65": [0.19, 9.79, 5.16], "Si66": [4.62, 8.1, 0.63], "Si67": [0.58, 10.62, 2.52], "Si68": [3.36, 0.32, 1.18], "Si69": [1.91, 2.86, 2.38], "Si70": [5.16, 2.37, 6.41], "Si71": [6.01, 0.01, 8.06], "Si72": [3.22, 4.07, 4.69], "Si73": [8.54, 7.73, 7.23], "Si74": [5.89, 0.03, 5.09], "Si75": [6.84, 1.52, 2.72], "Si76": [4.31, 8.19, 5.04], "Si77": [7.69, 1.59, 10.31], "Si78": [8.51, -0.06, 6.72], "Si79": [5.98, 5.63, 1.19], "Si80": [3.21, 9.35, 9.07], "Si81": [0.13, 4.29, 4.31], "Si82": [1.45, 7.29, 4.33], "Si83": [6.7, 8.83, 2.92], "Si84": [3.69, 1.57, 9.02], "Si85": [9.71, 1.98, 3.33], "Si86": [8.93, 9.93, 9.21], "Si87": [9.95, 3.58, 0.15], "Si88": [8.23, 4.39, 2.87], "Si89": [1.65, 5.39, 6.66], "Si90": [4.47, 3.08, 1.15], "Si91": [3.94, 4.32, 7.79], "Si92": [1.3, 3.11, 8.44], "Si93": [10.22, 1.64, 6.21], "Si94": [6.99, 10.07, 0.37], "Si95": [4.25, 1.71, 3.57], "Si96": [9.39, 8.5, 1.46], "Si97": [3.05, 5.73, 2.02], "Si98": [9.09, 7.19, 4.14], "Si99": [6.51, 7.19, 5.89], "Si100": [0.37, 1.46, 0.15], "Si101": [1.14, 0.17, 8.07], "Si102": [8.85, 5.76, 0.32], "Si103": [7.93, 2.86, 7.65], "Si104": [2.77, 6.66, 9.3], "Si105": [0.94, 7.31, 1.36], "Si106": [5.31, 7.75, 8.09], "Si107": [6.71, 4.64, 6.7], "Si108": [2.96, 9.94, 4.0], "Si109": [6.38, 4.36, 9.57], "Si110": [0.9, 7.96, 7.35], "Si111": [9.78, 5.19, 8.0], "P112": [5.6, 5.83, 3.87]}}, "gap_in_hse06_ev": 4.48, "gap_in_r2scan_ev": 3.59, "levels": [{"charges": "+1/0", "above_valence_edge_in_hse06_ev": 2.32, "below_conduction_edge_in_hse06_ev": 2.16, "above_valence_edge_in_r2scan_ev": 1.59}, {"charges": "0/−1", "above_valence_edge_in_hse06_ev": 2.3, "below_conduction_edge_in_hse06_ev": 2.17, "above_valence_edge_in_r2scan_ev": 1.77}, {"charges": "+1/−1", "above_valence_edge_in_hse06_ev": 2.31, "below_conduction_edge_in_hse06_ev": 2.17, "above_valence_edge_in_r2scan_ev": 1.68}], "vertical_levels": [{"from_charge": "0", "to_charge": "+1", "above_valence_edge_in_hse06_ev": 0.28, "below_conduction_edge_in_hse06_ev": 4.2}, {"from_charge": "0", "to_charge": "−1", "above_valence_edge_in_hse06_ev": 3.6, "below_conduction_edge_in_hse06_ev": 0.88}, {"from_charge": "−1", "to_charge": "0", "above_valence_edge_in_hse06_ev": 1.08, "below_conduction_edge_in_hse06_ev": 3.4}], "u_by_charge_in_hse06_ev": {"0": -0.01}, "states_in_hse06": [{"charge": "+1", "unpaired_electrons": 0, "lowest_of_the_charges_tried_at_fermi_levels": "below 2.31 eV", "formation_energy_in_r2scan_ev": 0.86, "correction_included_in_hse06_ev": 0.21, "bonds_of_the_added_P": "N at 1.56, N at 1.62, N at 1.65, N at 1.81 Å", "unpaired_electrons_tried_in_either_method": [0], "starts": {"HSE06": 1, "r²SCAN": 7}, "largest_force_ev_per_angstrom": 0.034, "relaxed_positions_of_atoms_that_moved_over_0.15_angstrom": {"N39": [4.19, 5.27, 3.94], "Si97": [2.9, 5.78, 1.69]}}, {"charge": "0", "unpaired_electrons": 1, "carriers": "on or beside the defect", "formation_energy_in_r2scan_ev": 2.45, "bonds_of_the_added_P": "N at 1.59, N at 1.63, N at 1.68 Å", "atoms_with_most_spin": [{"atom": "P112", "spin": 0.53}, {"atom": "N39", "spin": 0.17, "from_the_added_atom_angstrom": 1.6, "bonds": "P at 1.59, Si at 1.71 Å"}], "unpaired_electrons_tried_in_either_method": [1], "starts": {"HSE06": 1, "r²SCAN": 11}, "largest_force_ev_per_angstrom": 0.043, "relaxed_positions_of_atoms_that_moved_over_0.15_angstrom": {"N39": [4.19, 5.1, 3.89], "N44": [5.89, 8.05, 4.2], "N51": [6.72, 5.19, 2.81], "Si97": [2.94, 5.77, 1.73], "Si99": [6.5, 7.23, 5.7], "Si107": [6.74, 4.74, 6.85], "P112": [5.73, 4.81, 4.11]}}, {"charge": "−1", "unpaired_electrons": 0, "carriers": "on or beside the defect", "lowest_of_the_charges_tried_at_fermi_levels": "above 2.31 eV", "formation_energy_in_r2scan_ev": 4.22, "correction_included_in_hse06_ev": 0.2, "bonds_of_the_added_P": "N at 1.69, N at 1.75, N at 1.75 Å", "unpaired_electrons_tried_in_either_method": [0, 2], "starts": {"HSE06": 1, "r²SCAN": 26}, "largest_force_ev_per_angstrom": 0.018, "relaxed_positions_of_atoms_that_moved_over_0.15_angstrom": {"N44": [5.88, 8.1, 4.21], "N51": [6.71, 5.17, 2.8], "Si99": [6.47, 7.23, 5.68], "Si107": [6.71, 4.76, 6.81], "P112": [5.67, 4.67, 4.11]}}]}